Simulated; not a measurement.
{"formula": "Cu5Sn", "space_group": "C2/m", "property": "electric field gradients and quadrupole couplings", "method": {"name": "r²SCAN", "program": "dft", "known_error": "In our tests on 74 crystals, 83 quadrupole couplings of various elements lay typically 10% from the measured ones, and within 25% four times in five, though small ones can be far off."}, "notes": ["The gradients are for atoms at rest. Vzz is the tensor's principal value of largest size. A coupling is the size of eQVzz/h, for the isotope's tabulated quadrupole moment Q (Stone, IAEA, INDC(NDS)-0833, 2021). A site's number counts its element's sites in the structure's order.", "Spin–orbit coupling is left out, which can move the gradients at and beside Sn. In our tests it moved some heavy elements' by next to nothing, and Bi's in Bi₂Se₃ by over half.", "The remaining notes are on the crystal's structure and ground state.", "r²SCAN puts grey tin, the reference for Sn, about 0.1 eV per atom too far below white tin, the metal (against the real difference in Mehl et al., arXiv:2010.07168). So a metal's formation energy can be about 0.1 eV too high for each Sn atom, as our fit to measured intermetallics also finds, with a wide scatter. That changes its energy above the hull only where elemental Sn is a competing phase."], "caution": "Some of these results are doubtful; see the notes after them.", "structure": {"cell": {"a": 8.306, "b": 3.738, "c": 5.345, "beta": 108.03}, "sites": [["Cu", "2a", 0, 0, 0], ["Cu", "4i", 0.3285, 0, 0.1515], ["Cu", "4i", 0.3341, 0, 0.6857], ["Sn", "2c", 0, 0, 0.5]], "relaxed_in": "r²SCAN", "starting_structure": "a calculated one from the Alexandria database"}, "values": {"sites": {"Cu1": {"Vzz_1e21_V_per_m2": 2.91, "asymmetry": 0.26, "Vzz_axis": "along c (towards a neighbouring Sn)", "isotope": "63Cu", "quadrupole_coupling_size_MHz": 15.5, "highest_NQR_line_MHz": 7.82}, "Cu2": {"Vzz_1e21_V_per_m2": -1.24, "asymmetry": 0.64, "Vzz_axis": "at 54° to its shortest bond (to Cu)", "isotope": "63Cu", "quadrupole_coupling_size_MHz": 6.6, "highest_NQR_line_MHz": 3.51}, "Cu3": {"Vzz_1e21_V_per_m2": -1.1, "asymmetry": 0.89, "Vzz_axis": "at 30° to its shortest bond (to Cu)", "isotope": "63Cu", "quadrupole_coupling_size_MHz": 5.88, "highest_NQR_line_MHz": 3.31}, "Sn": {"Vzz_1e21_V_per_m2": -3.1, "asymmetry": 0.69}}}, "ground_state": {"method": "r²SCAN", "program": "dft", "energy_above_hull_meV_per_atom": 48, "magnetic_order": "none"}, "notes_on_the_results": {"notes": ["At Cu2, a coarser mesh of k-points changes the gradient by 8%.", "At Cu3, a coarser mesh of k-points changes the gradient by 9%.", "By Löwdin's projections, Cu1's d orbitals hold 9.79 electrons, and dxy + dx²−y² − (dxz + dyz)/2 − dz² is +0.04, with z along the axis of Vzz; Cu2's d orbitals hold 9.79 electrons, and dxy + dx²−y² − (dxz + dyz)/2 − dz² is −0.02, with z along the axis of Vzz; Cu3's d orbitals hold 9.78 electrons, and dxy + dx²−y² − (dxz + dyz)/2 − dz² is −0.02, with z along the axis of Vzz. These counts move charge from anions to cations, so they compare only between sites with like neighbours, and to about 0.03 electron. A positive imbalance makes Vzz more positive, but uneven p orbitals, which aren't counted, often outweigh it.", "At Sn, a coarser mesh of k-points may change the gradient by up to a quarter, or by 0.04 × 10²¹ V/m² where it is small.", "Where the asymmetry is near 1, Vzz's sign and axis say little.", "The remaining notes are on the crystal's structure and ground state.", "Another structure of this formula, one from our own calculations in space group P-62m, lies 6 meV per atom below the crystal."]}, "run_times": {"this_property": ["r²SCAN single point with electric field gradients, 2 runs (6 atoms): 18 s (2,304 k-points) and 39 s (5,184 k-points) on 16 vCPUs (AMD EPYC).", "r²SCAN single point (6 atoms, 1,200 k-points): 51 s on 4 vCPUs (AMD EPYC).", "Together these used 19 vCPU-minutes."]}}